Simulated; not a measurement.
{"formula": "Mg2Pd2Au", "space_group": "C2/m", "property": "optical response and colour of a metal", "method": {"name": "r²SCAN", "program": "dft", "known_error": "In our tests on 21 metals, its reflectance near 633 nm missed the measured one by 4 percentage points in the median, but by 19 to 28 in copper, TiN and AuAl₂, and in an earlier test by 38 in VN."}, "notes": ["The spectrum is that of independent particles, without local fields or spin–orbit coupling. The free electrons' damping isn't calculated, but taken as 0.1 eV. The transitions between bands are smeared by 0.1 eV, and their lifetimes, which would smooth peaks and dips, are left out.", "A reflectance is a flat surface's at normal incidence, and the colour is that of its mirror reflection in daylight. They and ε are means over polarisations. The film is free-standing and has that mean ε, and the sunlight is AM1.5G. The sphere is far smaller than the wavelength, and a value for a range is a mean over photon energy.", "r²SCAN puts the filled d bands of Au too high, so any transitions from them begin too low, in a true metal by some tenths of an eV.", "The lowest plasmon is taken as the first energy at which ε₁ rises through zero with an ε₂ under 2, or under 5 if that zero is sharp."], "structure": {"cell": {"a": 8.867, "b": 4, "c": 6.263, "beta": 132.99}, "sites": [["Mg", "4i", 0.4175, 0, 0.2111], ["Pd", "4i", 0.2005, 0, 0.6126], ["Au", "2a", 0, 0, 0]], "relaxed_in": "r²SCAN", "starting_structure": "a calculated one from the Alexandria database"}, "values": {"unscreened_plasma_energy_of_free_electrons_eV": 6.71, "least_unscreened_plasma_energy_over_polarisations_eV": 6.16, "polarisation_of_plasmon_and_onset": "in the direction in which the crystal conducts best", "lowest_plasmon_eV": null, "interband_onset_eV": null, "reflectance_percent": {"450 nm": 48, "550 nm": 57, "633 nm": 66, "650 nm": 68}, "permittivity_at_633_nm": {"ε1": -8.9, "ε2": 9.1}, "interband_ε2": {"0.5 eV": 49, "0.75 eV": 37, "1 eV": 24, "1.25 eV": 14, "1.5 eV": 11, "2 eV": 8.5, "3 eV": 8.0, "5 eV": 4.5}, "plasmonic_quality_−ε1/ε2_at_633_nm": 0.97, "colour_CIELAB": {"L*": 81, "a*": 3, "b*": 9, "C*": 10}, "sunlight_absorbed_by_an_opaque_piece_percent": 29, "daylight_through_a_10_nm_film_percent": 41, "width_of_hyperbolic_range_eV": 0.0, "absorption_of_a_small_sphere_in_water_um2_per_um3": {"400 to 700 nm": 28, "700 to 1350 nm": 3.8}, "mean_interband_ε2_from_800_to_2500_nm": 26}, "ground_state": {"method": "r²SCAN", "program": "dft", "energy_above_hull_meV_per_atom": 81, "magnetic_order": "none"}, "notes_on_the_results": {"notes": ["The free electrons' plasma energy is 6.71 eV (7.3 at 61° from c, 6.6 along b and 6.2 at 18° from a). The plasmon is given for light polarised in the direction in which the crystal conducts best. That polarisation's ε₁ first rises through zero at 8.03 eV, but with an ε₂ of 2.2 that is too damped to count as a plasmon. With such a loss a zero counts only if its width is under a fifth of its energy, and this one's width is more than that energy. That polarisation has no plasmon up to 24 eV.", "For light polarised in the direction in which the crystal conducts best, the ε₂ of the transitions between bands is already over 1 at 0.3 eV, the lowest energy that is looked at, so no onset is given.", "At 633 nm, depending on the polarisation, the reflectance runs from 64 to 69%, a contrast of 4 points by the unrounded values.", "The absorption of a small sphere of it in water has no strong, clear peak between 0.5 and 5 eV, but rises to 93 μm² per μm³ by 5 eV. The sphere's plasmon needs ε₁ near −3.5 and a small ε₂.", "From 7.72 eV to 8 eV, the highest that is looked at, ε₁ is negative for one polarisation and positive for another. But to count as hyperbolic it has to be larger in size than ε₂ in both, and no such range is 0.05 eV wide. Within that stretch it comes nearest at 7.96 eV, where ε is −0.18 + 2.7i at 15° from a and 0.20 + 2.5i along b."]}, "run_times": {"this_property": ["r²SCAN single point with independent-particle optics (5 atoms, 768 k-points, 384-point k-mesh for the optics, 74 bands, k·p interpolation between the k-points): 85 s on 4 vCPUs (AMD EPYC)."]}}